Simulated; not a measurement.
{"formula": "SrP2", "space_group": "P2_1/c", "property": "elastic stiffness", "method": {"name": "r²SCAN, from the stresses under strains of about 1% with the atoms relaxed, at 0 K", "program": "dft", "known_error": "In our tests of r²SCAN on semiconductors and insulators without moments, the bulk modulus was typically 6% from the measured one (167 crystals), and the shear modulus 4%, mostly too high (57)."}, "notes": ["The constants are the independent ones, in Voigt's notation, with x along a and y in the plane of a and b.", "The first three moduli are a polycrystal's, as Hill's means of Reuss's and Voigt's bounds, and they give the sound speeds and the Debye temperature. The hydrostatic bulk modulus is a single crystal's, in the limit of zero pressure. The minimum conductivity is Cahill's estimate of what vibrations alone would carry in the same solid fully disordered, at high temperature, and isn't the crystal's.", "An elastically stable crystal can still have unstable vibrations."], "structure": {"cell": {"a": 6.153, "b": 11.945, "c": 7.502, "beta": 126.83}, "sites": [["Sr", "2a", 0, 0, 0], ["Sr", "4e", 0.2907, 0.1667, 0.687], ["P", "4e", 0.1607, 0.6932, 0.3324], ["P", "4e", 0.2915, 0.6318, 0.9346], ["P", "4e", 0.4307, 0.6017, 0.2829]], "relaxed_in": "r²SCAN", "starting_structure": "a calculated one from the Materials Project"}, "values": {"bulk_modulus_GPa": 42.0, "shear_modulus_GPa": 27.2, "young_modulus_GPa": 67.1, "poisson_ratio": 0.23, "elastically_stable": true, "elastic_constants_GPa": {"C11": 77.6, "C12": 23.6, "C13": 26.7, "C22": 65.6, "C23": 25.0, "C33": 87.6, "C44": 25.3, "C55": 28.2, "C66": 32.7, "C15": 7.2, "C25": 0.3, "C35": -2.9, "C46": -2.2}, "density_g_per_cm3": 3.38, "hydrostatic_bulk_modulus_GPa": 41.6, "bulk_modulus_bounds_GPa": [41.6, 42.4], "shear_modulus_bounds_GPa": [26.7, 27.6], "universal_anisotropy_index": 0.18, "bulk_over_shear_modulus": 1.55, "young_moduli_along_x_y_z_GPa": [62.9, 54.8, 72.7], "linear_compressibilities_along_x_y_z_per_TPa": [7.86, 10.1, 6.09], "longitudinal_sound_speed_km_per_s": 4.81, "transverse_sound_speed_km_per_s": 2.84, "mean_sound_speed_km_per_s": 3.14, "debye_temperature_K": 322, "minimum_lattice_thermal_conductivity_W_per_m_K": 0.69}, "ground_state": {"method": "r²SCAN", "program": "dft", "energy_above_hull_meV_per_atom": 0, "magnetic_order": "none"}, "notes_on_the_results": {"notes": ["The remaining notes are on the crystal's structure and ground state.", "At its size, the gap in r²SCAN is typically 20 to 40% too narrow, by our tests, and can be under half the real one."]}, "run_times": {"this_property": ["r²SCAN relaxation in a fixed cell for the elastic constants, 9 runs (18 atoms, 48 k-points): from 18 s (5 steps) to 47 s (6 steps) on 16 vCPUs (AMD EPYC), summing to 4.7 min."]}}